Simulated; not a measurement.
{"series": "IrH(PF3)3* → Ir(PF3)3* + H*, on the clean faces of conductors", "what_changes": "the face", "about": "These values are gathered from the members' own records, and the series may have further members that aren't given here. A pair of members is compared in the methods that have both. The methods disagree on it if two put it in opposite orders, each by more than any stated margin, and it's otherwise too close to tell if one is within that margin. Signs are counted likewise. A percentage is null where the mean size is within the margin. Agreement between methods doesn't show that they're right.", "quantities": [{"quantity": "the reaction's energy, in eV", "methods_and_checks": ["Plane-wave PAW DFT. rev-vdW-DF2 made the structures and vibrations, from starts that learned potentials proposed, and r²SCAN+rVV10, optB88-vdW and RPBE are single points on those structures. optB88-vdW is close kin to rev-vdW-DF2, so their agreement shows little, and RPBE has no dispersion, so it binds large fragments too weakly. A star marks what is adsorbed. Each fragment is alone in its cell on a clean face, where a film that grows is crowded and rough. Energies are electronic, with no zero-point energy unless they say so. Against 9 binding energies of H, O and small molecules on Ru, Rh and Ir, derived from measurements, the mean absolute error was 0.33 eV (29% of the mean size) in rev-vdW-DF2, 0.49 (43%) in r²SCAN+rVV10, 0.33 (29%) in optB88-vdW and 0.29 (25%) in RPBE. In rev-vdW-DF2, all of them were too strong. RPBE's error is mostly that of NH₃ and two alkanes, which it binds too weakly or not at all. In rev-vdW-DF2, 7 differences between them of over 0.2 eV (0.61 on average) were 25% off, and 100% had the right sign. So rev-vdW-DF2 missed our pass mark (0.2 eV and 25%, with differences under 50% off and 85% right in sign). Trends between faces are barely tested. No measured case had a halogen, a precursor or a large ligand, or was on Mo or a compound. In all 26 whole reactions that were checked against tabulated enthalpies (of metal halides, carbonyls and RuO₄), all four methods put the way from the gaseous precursor to the film too far uphill, by a mean 1.6 to 1.9 eV a molecule (47% to 57% of the mean size). Their spread doesn't show this error, and how it's shared among the steps is unknown."], "members": [{"member": "Ir(111)", "rev-vdW-DF2": -0.27, "r²SCAN+rVV10": -0.26, "optB88-vdW": -0.28, "RPBE": -0.4}, {"member": "IrAl(110)", "rev-vdW-DF2": -0.15, "r²SCAN+rVV10": -0.16, "optB88-vdW": -0.19, "RPBE": -0.27}, {"member": "IrSi(011)", "rev-vdW-DF2": -0.4, "r²SCAN+rVV10": -0.59, "optB88-vdW": -0.32, "RPBE": -0.36}], "agreement": {"margin": 0.05, "all methods but RPBE": {"on_each_member's_sign": {"agree": 3, "disagree": 0}, "on_each_pair's_order": {"agree": 2, "disagree": 0, "too_close_to_tell": 1}}, "all methods": {"on_each_member's_sign": {"agree": 3, "disagree": 0}, "on_each_pair's_order": {"agree": 2, "disagree": 0, "too_close_to_tell": 1}}, "r²SCAN+rVV10 against rev-vdW-DF2": {"on_each_member's_sign": {"agree": 3, "disagree": 0}, "on_each_pair's_order": {"agree": 3, "disagree": 0}, "mean_difference": -0.0633, "mean_absolute_difference_as_percent_of_the_mean_size": 25.6, "mean_absolute_difference_in_changes_between_members_as_percent_of_their_mean_size": 80.0}, "optB88-vdW against rev-vdW-DF2": {"on_each_member's_sign": {"agree": 3, "disagree": 0}, "on_each_pair's_order": {"agree": 2, "disagree": 0, "too_close_to_tell": 1}, "mean_difference": 0.01, "mean_absolute_difference_as_percent_of_the_mean_size": 15.9, "mean_absolute_difference_in_changes_between_members_as_percent_of_their_mean_size": 48.0}, "RPBE against rev-vdW-DF2": {"on_each_member's_sign": {"agree": 3, "disagree": 0}, "on_each_pair's_order": {"agree": 2, "disagree": 0, "too_close_to_tell": 1}, "mean_difference": -0.07, "mean_absolute_difference_as_percent_of_the_mean_size": 35.4, "mean_absolute_difference_in_changes_between_members_as_percent_of_their_mean_size": 68.0}}}, {"quantity": "the barrier, as the rise from the reactants to the highest of them, the top and the products, in eV", "methods_and_checks": ["Plane-wave PAW DFT. rev-vdW-DF2 made the structures and vibrations, from starts that learned potentials proposed, and r²SCAN+rVV10, optB88-vdW and RPBE are single points on those structures. optB88-vdW is close kin to rev-vdW-DF2, so their agreement shows little, and RPBE has no dispersion, so it binds large fragments too weakly. A star marks what is adsorbed. Each fragment is alone in its cell on a clean face, where a film that grows is crowded and rough. Energies are electronic, with no zero-point energy unless they say so. Against 15 barriers of small molecules on Ru, Rh, Ir and NiAl, derived from measurements (three are those of functionals that match molecular beams, one of them RPBE), the mean absolute error was 0.41 eV (46% of the mean size) in rev-vdW-DF2, 0.50 (55%) in r²SCAN+rVV10, 0.35 (39%) in optB88-vdW and 0.16 (18%) in RPBE. On average rev-vdW-DF2 put the 7 from the gas 0.56 eV (77%) too low, the 5 splittings on the surface 0.29 eV (31%) too low and the 3 recombinations 0.28 eV (22%) too high. In rev-vdW-DF2, 29 differences between them of over 0.2 eV (0.87 on average) were 58% off, and 86% had the right sign. So rev-vdW-DF2 missed our pass mark (0.2 eV and 25%, with differences under 50% off and 85% right in sign). RPBE met it. Trends between faces are barely tested. No measured case had a halogen, a precursor or a large ligand, or was on Mo or a silicide. In all 26 whole reactions that were checked against tabulated enthalpies (of metal halides, carbonyls and RuO₄), all four methods put the way from the gaseous precursor to the film too far uphill, by a mean 1.6 to 1.9 eV a molecule (47% to 57% of the mean size). Their spread doesn't show this error, and how it's shared among the steps is unknown."], "members": [{"member": "Ir(111)", "rev-vdW-DF2": 0.03, "r²SCAN+rVV10": 0.04, "optB88-vdW": 0.04, "RPBE": 0.0}, {"member": "IrAl(110)", "rev-vdW-DF2": 0.04, "r²SCAN+rVV10": 0.04, "optB88-vdW": 0.04, "RPBE": 0.03}, {"member": "IrSi(011)", "rev-vdW-DF2": 0.01, "r²SCAN+rVV10": 0.0, "optB88-vdW": 0.02, "RPBE": 0.02}], "agreement": {"margin": 0.05, "all methods but RPBE": {"on_each_member's_sign": {"agree": 0, "disagree": 0, "too_close_to_tell": 3}, "on_each_pair's_order": {"agree": 0, "disagree": 0, "too_close_to_tell": 3}}, "all methods": {"on_each_member's_sign": {"agree": 0, "disagree": 0, "too_close_to_tell": 3}, "on_each_pair's_order": {"agree": 0, "disagree": 0, "too_close_to_tell": 3}}, "r²SCAN+rVV10 against rev-vdW-DF2": {"on_each_member's_sign": {"agree": 0, "disagree": 0, "too_close_to_tell": 3}, "on_each_pair's_order": {"agree": 0, "disagree": 0, "too_close_to_tell": 3}, "mean_difference": 0.0, "mean_absolute_difference_as_percent_of_the_mean_size": null, "mean_absolute_difference_in_changes_between_members_as_percent_of_their_mean_size": null}, "optB88-vdW against rev-vdW-DF2": {"on_each_member's_sign": {"agree": 0, "disagree": 0, "too_close_to_tell": 3}, "on_each_pair's_order": {"agree": 0, "disagree": 0, "too_close_to_tell": 3}, "mean_difference": 0.00667, "mean_absolute_difference_as_percent_of_the_mean_size": null, "mean_absolute_difference_in_changes_between_members_as_percent_of_their_mean_size": null}, "RPBE against rev-vdW-DF2": {"on_each_member's_sign": {"agree": 0, "disagree": 0, "too_close_to_tell": 3}, "on_each_pair's_order": {"agree": 0, "disagree": 0, "too_close_to_tell": 3}, "mean_difference": -0.01, "mean_absolute_difference_as_percent_of_the_mean_size": null, "mean_absolute_difference_in_changes_between_members_as_percent_of_their_mean_size": null}}}]}